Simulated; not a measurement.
{"formula": "LiTaO3", "space_group": "R3c", "property": "the band gap in LAK, TASK, mTASK or HLE17, semilocal stand-ins for a hybrid", "method": {"name": "a meta-GGA made for gaps, starting from the crystal as relaxed in r²SCAN", "program": "VASP 6.6.1", "settings": {"functional": "mTASK"}, "run_in": "mTASK", "in_general": "Each meta-GGA is self-consistent on the ground state's structure and magnetic order, without spin–orbit coupling. Against measured gaps, our mean signed errors for s–p semiconductors and for insulators over 4.5 eV were: TASK +0.1 and −0.5 eV, mTASK +0.4 and +0.5, LAK −0.2 and −2.4, HLE17 −0.3 and −1.7, and r²SCAN −0.6 and −2.5. All were low for oxides with empty d shells, and TASK averaged −0.7 in oxides and fluorides. VASP gives the levels, and our own scripts find the band edges. Any check in GPAW calls Libxc through a wrapper of our own for LAK and HLE17, and makes some of its PAW files afresh."}, "values": {"band_gap_in_mTASK_in_eV": 5.11, "excess_of_the_least_direct_gap_over_the_band_gap_in_mTASK_in_eV": 0.03}, "structure": {"cell": {"a": 5.136, "c": 13.8}, "sites": [["Li", "6a", 0, 0, 0], ["Ta", "6a", 0, 0, 0.2168], ["O", "18b", 0.0471, 0.3437, 0.2856]], "relaxed_in": "r²SCAN", "starting_structure": "a measured one from the Crystallography Open Database"}, "notes_on_the_results": {"notes": ["Band gap in mTASK, by VASP, on the structure that r²SCAN gave: 5.11 eV, indirect, from a point near k = (0.03, 0, 0.42) to Γ. At their nearest, the two edges' k-points lie 0.20 Å⁻¹ apart. The least direct gap is 5.14 eV, at Γ. Here k is in the reciprocal axes of the conventional cell.", "Band gap in r²SCAN itself, by our DFT code in the ground state: 4.36 eV, indirect, from a point near k = (0.01, 0.03, 0.47) to Γ."]}, "run_times": {"this_calculation": ["VASP, mTASK ground state and band-edge search (10 atoms, 108 k-points): 74 s on 16 vCPUs (AMD EPYC)."]}}